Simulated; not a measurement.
{"formula": "RbCo2O4", "space_group": "Pmmn", "property": "magnetic ground state among collinear orders", "method": {"name": "r²SCAN+U (U = 2.3 eV on Co)", "program": "dft", "known_error": "On oxides and halides with a U in our tests, it told rightly whether a magnet has a net moment or is an antiferromagnet in 158 of 184, missed measured ordered moments by 0.3 μB on average, and gave an order to 10 of 11 that really have none. Its competing phases and elements may have used any of our builds. Put on one zero, their energies agreed within 0.13 meV per atom in nine of ten, but about one magnetic run in fifty ended in another state."}, "notes": ["The moments are spins alone, and a site's is that within a sphere whose radius is about 0.4 of its atom's shortest bond.", "A label such as Co1 counts that element's sites, in the structure's order.", "In our tests on oxides, the gap in r²SCAN with a U missed measured ones by 0.5 eV on average, and was about as often too wide as too narrow."], "caution": "Some of these results are doubtful; see the notes after them.", "values": {"magnetic_order": "antiferromagnetic", "kind_of_order_is_decided_in_this_method": true, "net_moment_μB_per_formula_unit": 0.0, "site_moments_μB": {"Co1": [1.05, -1.05]}, "list_of_orders": [{"order": "the ground state's order (spins opposed in all of the Co1–Co1 pairs at 2.83 Å, all at 4.89 Å and all at 6.55 Å)", "energy_meV_per_magnetic_atom": -22}, {"order": "spins opposed in all of the Co1–Co1 pairs at 2.83 Å, all at 4.89 Å and half at 6.55 Å", "energy_meV_per_magnetic_atom": -22}, {"order": "spins opposed in all of the Co1–Co1 pairs at 2.83 Å, all at 4.89 Å and none at 6.55 Å", "energy_meV_per_magnetic_atom": -22}, {"order": "spins opposed in all of the Co1–Co1 pairs at 2.83 Å, none at 4.89 Å and all at 6.55 Å", "energy_meV_per_magnetic_atom": -11.1}, {"order": "parallel spins", "energy_meV_per_magnetic_atom": 0}]}, "structure": {"origin_choice": 2, "cell": {"a": 5.675, "b": 13.084, "c": 4.887}, "sites": [["Rb", "2a", 0.25, 0.25, 0.1353], ["Rb", "2b", 0.25, 0.75, 0.4564], ["Co", "4c", 0, 0, 0], ["Co", "4e", 0.25, 0.0008, 0.4998], ["O", "4e", 0.25, 0.0736, 0.8344], ["O", "4e", 0.25, 0.5725, 0.1611], ["O", "8g", 0.001, 0.5739, 0.6715]], "relaxed_in": "r²SCAN+U (U = 2.3 eV on Co)", "starting_structure": "a guess, made by putting other elements into another crystal's structure, and relaxing or resizing it with learned potentials"}, "ground_state": {"method": "r²SCAN+U", "program": "dft", "energy_above_hull_meV_per_atom": 0}, "notes_on_the_results": {"notes": ["By their coarse meshes of k-points, the list's energies can be several meV off.", "Spins are opposed in all of the Co1–Co1 pairs at 2.84 Å.", "This is the lowest state found from 28 collinear starts. The list's distances and energies, per magnetic atom, are from rougher runs with fewer k-points, on the structure relaxed from parallel spins. With the two compared states relaxed and with the full k-points, this state lies 22 meV per magnetic atom below parallel spins. The list leaves out further states, from −11.0 up. The atoms that count as magnetic here are half of the Co.", "The electrons with a U may settle in several states, and this is the lowest that a search found in this cell. A run that starts from free atoms' orbitals, with high parallel spins, ends instead in a metal with moments of 2.8 μB. That lies 315 meV per atom above the lowest state that a search of the orbitals finds, with both on a starting guess that a learned potential had relaxed and DFT hadn't."]}}